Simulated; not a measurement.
{"formula": "Zn6InGa6", "space_group": "Immm", "property": "Bader charges", "method": {"name": "r²SCAN, with Bader's analysis of the density", "program": "our DFT code", "known_error": "In our tests on over 100 crystals, our DFT code's and VASP's mean charges of an element differed by 0.01 e in the median, and by about 0.3 e at most, in perchlorates, where our DFT code's match a calculation with all the electrons."}, "notes": ["Sites are numbered by element in the order of the structure's list, and are given only where an element's atoms differ by 0.05 e or more.", "A Bader charge is not an oxidation state: in a salt it's usually smaller, and in an alloy it also counts how the atoms share the space.", "Our own script averages the atoms' charges, and gives any maximum of the density on a bond between two like atoms of a non-metal or metalloid to those atoms.", "Electrons between the atoms, as in an electride, count as an atom's unless the density has a maximum there."], "structure": {"cell": {"a": 5.33, "b": 9.065, "c": 9.173}, "sites": [["Zn", "4i", 0, 0, 0.2524], ["Zn", "8k", 0.25, 0.25, 0.25], ["In", "2b", 0, 0.5, 0.5], ["Ga", "4g", 0, 0.1672, 0], ["Ga", "4h", 0, 0.1628, 0.5], ["Ga", "4j", 0.5, 0, 0.3564]], "relaxed_in": "r²SCAN", "starting_structure": "a calculated one, made by putting other elements into a structure from the Materials Project or the Crystallography Open Database and relaxing it with the learned potential PET-OMat"}, "values": {"mean_charges_e": {"Zn": 0.02, "In": 0.34, "Ga": -0.08}, "charges_of_unlike_sites_e": {"Ga1": -0.11, "Ga2": -0.05, "Ga3": -0.07}, "mean_basin_volumes_Å3": {"Zn": 14.9, "In": 22.2, "Ga": 18.3}}, "ground_state": {"method": "r²SCAN", "program": "our DFT code", "energy_above_hull_meV_per_atom": 102, "magnetic_order": "none"}, "run_times": {"this_property": ["Our DFT code, r²SCAN single point with Bader charges (13 atoms, 384 k-points): 17 s on 16 vCPUs (AMD EPYC)."]}}